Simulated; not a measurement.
{"formula": "CaLaFeTiO6", "space_group": "Pc", "property": "phonon spectrum", "method": {"name": "harmonic phonons by finite displacements in r²SCAN+U", "program": "The DFT code for the forces and phonopy 4.13 for the interpolation, with our own scripts for the force constants and sums", "known_error": "In our tests of r²SCAN on magnetic insulators, mostly with a U, the highest optical frequency at Γ, without any longitudinal shift, was typically 1% from the measured one and at worst 35% (17 crystals), and the entropy, which lacks the spins' part, up to 22% too low (4)."}, "notes": ["The force constants are from frozen waves at 8 distinct wavevectors, on a superlattice that is at least 10 Å across.", "The LO–TO splitting is from Born charges and ε∞ found by perturbation theory with PBEsol+U, on the crystal as relaxed in PBEsol+U, with a U of 3.5 eV on Fe, so the longitudinal modes and the highest frequency are less sure than the rest.", "The sums over the modes are given whether or not the crystal survives to each temperature, and leave out anharmonicity, thermal expansion and the spins' part.", "An instability between the calculated wavevectors could be missed, as could a weak one to a uniform strain.", "The Debye temperature is that of a Debye spectrum with the same mean frequency, and can lie far from the usual one, which rests on the sound waves.", "The dispersion's lines are in the reciprocal axes of the conventional cell, and run from Γ up to the wave that doubles the primitive cell. A point with * is interpolated, which is least sure for the lowest branches, and can make a real mode imaginary. At ζ = 0 the longitudinal modes have their shift for that direction.", "Wavevectors q are in the reciprocal axes of the conventional cell.", "The remaining notes are on the crystal's structure and ground state.", "In our tests on oxides, the gap in r²SCAN with a U missed measured ones by 0.5 eV on average, and was about as often too wide as too narrow.", "r²SCAN+U can choose the wrong magnetic order, or give one to a crystal that really has none."], "structure": {"cell": {"a": 5.474, "b": 5.533, "c": 9.497, "beta": 125.18}, "sites": [["Ca", "2a", 0, 0.2071, 0], ["La", "2a", 0.4849, 0.2808, 0.5007], ["Fe", "2a", 0.7397, 0.2508, 0.2497], ["Ti", "2a", 0.2419, 0.2497, 0.7516], ["O", "2a", 0.0672, 0.0318, 0.2889], ["O", "2a", 0.4032, 0.4649, 0.2071], ["O", "2a", 0.4827, 0.0372, 0.7122], ["O", "2a", 0.5682, 0.2658, 0.9963], ["O", "2a", 0.9227, 0.2293, 0.5038], ["O", "2a", 0.9966, 0.456, 0.7921]], "relaxed_in": "r²SCAN+U (U = 2.5 eV on Fe and 1.4 eV on Ti)", "starting_structure": "a calculated one from the Materials Project"}, "values": {"has_imaginary_modes": false, "highest_frequency_cm-1": 747, "optical_frequencies_at_gamma_cm-1": [91, 102, 105, 136, 155, 156, 158, 159, 163, 165, 171, 171, 174, 178, 188, 202, 211, 224, 226, 228, 237, 238, 250, 258, 276, 280, 293, 298, 304, 319, 322, 332, 339, 363, 367, 371, 372, 375, 429, 440, 441, 443, 450, 469, 470, 474, 483, 490, 494, 516, 517, 526, 542, 544, 672, 717, 747], "frequencies_at_zone_boundary_cm-1": {"q = (0, 0, 1/2)": [77, 77, 79, 79, 117, 117, 136, 136, 151, 151, 164, 164, 168, 168, 184, 184, 206, 206, 212, 212, 223, 223, 231, 231, 257, 257, 268, 268, 291, 291, 312, 312, 317, 317, 336, 336, 367, 367, 374, 374, 428, 428, 442, 442, 463, 463, 472, 472, 479, 479, 505, 505, 514, 514, 530, 530, 691, 691, 737, 737], "q = (1/2, 1/2, 1/2)": [79, 79, 97, 97, 103, 103, 138, 138, 142, 142, 165, 165, 167, 167, 185, 185, 190, 190, 232, 232, 237, 237, 251, 251, 264, 264, 277, 277, 293, 293, 307, 307, 314, 314, 350, 350, 353, 353, 372, 372, 429, 429, 434, 434, 465, 465, 477, 477, 493, 493, 509, 509, 515, 515, 547, 547, 671, 671, 718, 718], "q = (1/2, 0, 0)": [79, 79, 94, 96, 96, 101, 134, 136, 139, 145, 155, 161, 180, 183, 195, 196, 212, 221, 223, 229, 237, 241, 249, 258, 265, 268, 286, 290, 291, 303, 303, 305, 311, 336, 337, 349, 367, 367, 376, 380, 383, 383, 403, 406, 457, 469, 470, 480, 488, 493, 506, 515, 516, 526, 530, 536, 715, 720, 730, 731], "q = (1/2, 0, 1/2)": [82, 82, 93, 93, 101, 101, 141, 141, 149, 149, 162, 162, 171, 171, 195, 195, 204, 204, 222, 222, 238, 238, 246, 246, 258, 258, 283, 283, 297, 297, 300, 300, 316, 316, 354, 354, 363, 363, 382, 382, 396, 396, 409, 409, 462, 462, 477, 477, 496, 496, 509, 509, 519, 519, 535, 535, 704, 704, 730, 730], "q = (1/2, 1/2, 0)": [83, 88, 93, 94, 104, 107, 139, 139, 142, 150, 154, 160, 180, 182, 184, 184, 209, 211, 226, 229, 236, 237, 241, 242, 277, 281, 290, 291, 292, 294, 302, 303, 329, 335, 346, 347, 361, 361, 391, 393, 401, 402, 406, 408, 467, 469, 476, 478, 499, 502, 506, 508, 514, 516, 539, 541, 692, 694, 714, 715], "q = (0, 1/2, 1/2)": [86, 86, 89, 89, 94, 94, 136, 136, 147, 147, 155, 155, 186, 186, 202, 202, 212, 212, 233, 233, 261, 261, 268, 268, 275, 275, 283, 283, 293, 293, 305, 305, 322, 322, 341, 341, 373, 373, 382, 382, 388, 388, 407, 407, 465, 465, 475, 475, 481, 481, 509, 509, 519, 519, 526, 526, 715, 715, 731, 731], "q = (0, 1/2, 0)": [87, 88, 91, 96, 102, 104, 139, 140, 146, 154, 159, 165, 171, 173, 196, 205, 210, 216, 222, 224, 238, 242, 244, 252, 271, 275, 286, 290, 295, 299, 310, 313, 322, 325, 346, 346, 354, 369, 372, 377, 404, 407, 417, 419, 470, 472, 476, 479, 483, 484, 502, 507, 517, 523, 527, 530, 694, 711, 725, 730]}, "dispersion_cm-1": {"(ζ, 0, 0)": {"ζ = 0": [0, 0, 0, 93, 102, 105, 136, 156, 158, 158, 161, 163, 165, 171, 173, 178, 183, 188, 202, 211, 224, 227, 231, 237, 250, 256, 273, 280, 293, 298, 304, 313, 322, 332, 338, 351, 363, 367, 372, 374, 429, 439, 440, 443, 449, 469, 470, 473, 481, 485, 490, 495, 516, 517, 535, 544, 672, 680, 717, 747], "ζ = 1/4*": [60, 66, 88, 90, 107, 107, 137, 141, 150, 153, 158, 161, 172, 179, 180, 190, 195, 207, 210, 217, 226, 236, 239, 254, 255, 262, 273, 281, 286, 298, 305, 322, 327, 336, 338, 346, 354, 355, 362, 375, 406, 419, 422, 429, 459, 470, 470, 477, 486, 495, 505, 508, 513, 515, 534, 535, 694, 696, 724, 744], "ζ = 1/2": [79, 79, 94, 96, 96, 101, 134, 136, 139, 145, 155, 161, 180, 183, 195, 196, 212, 221, 223, 229, 237, 241, 249, 258, 265, 268, 286, 290, 291, 303, 303, 305, 311, 336, 337, 349, 367, 367, 376, 380, 383, 383, 403, 406, 457, 469, 470, 480, 488, 493, 506, 515, 516, 526, 530, 536, 715, 720, 730, 731]}, "(0, ζ, 0)": {"ζ = 0": [0, 0, 0, 91, 102, 105, 135, 155, 158, 159, 162, 164, 166, 171, 173, 174, 178, 188, 205, 215, 226, 228, 235, 237, 248, 258, 276, 280, 288, 295, 304, 319, 322, 330, 339, 353, 367, 368, 371, 375, 428, 437, 440, 441, 450, 464, 470, 472, 474, 483, 491, 494, 516, 526, 542, 544, 670, 677, 719, 747], "ζ = 1/4*": [56, 62, 80, 97, 104, 107, 143, 146, 148, 151, 159, 166, 171, 174, 184, 189, 195, 198, 199, 222, 231, 240, 242, 247, 258, 266, 277, 292, 296, 302, 306, 314, 326, 332, 334, 341, 353, 357, 375, 392, 412, 417, 434, 436, 454, 468, 471, 475, 484, 485, 491, 502, 520, 522, 536, 538, 682, 690, 720, 745], "ζ = 1/2": [87, 88, 91, 96, 102, 104, 139, 140, 146, 154, 159, 165, 171, 173, 196, 205, 210, 216, 222, 224, 238, 242, 244, 252, 271, 275, 286, 290, 295, 299, 310, 313, 322, 325, 346, 346, 354, 369, 372, 377, 404, 407, 417, 419, 470, 472, 476, 479, 483, 484, 502, 507, 517, 523, 527, 530, 694, 711, 725, 730]}, "(0, 0, ζ)": {"ζ = 0": [0, 0, 0, 91, 102, 105, 135, 156, 158, 159, 163, 165, 170, 171, 172, 178, 184, 188, 202, 211, 224, 228, 228, 237, 250, 255, 273, 280, 293, 298, 304, 319, 322, 332, 339, 350, 363, 370, 372, 372, 429, 438, 441, 443, 450, 468, 469, 470, 474, 483, 490, 495, 516, 517, 542, 544, 672, 683, 717, 747], "ζ = 1/4*": [45, 46, 77, 90, 95, 112, 132, 149, 152, 153, 159, 167, 168, 177, 178, 186, 194, 197, 210, 212, 223, 224, 229, 244, 245, 253, 266, 275, 285, 304, 305, 315, 318, 336, 336, 344, 365, 366, 371, 374, 428, 433, 442, 446, 450, 469, 470, 471, 478, 486, 488, 500, 514, 519, 535, 538, 681, 687, 724, 745], "ζ = 1/2": [77, 77, 79, 79, 117, 117, 136, 136, 151, 151, 164, 164, 168, 168, 184, 184, 206, 206, 212, 212, 223, 223, 231, 231, 257, 257, 268, 268, 291, 291, 312, 312, 317, 317, 336, 336, 367, 367, 374, 374, 428, 428, 442, 442, 463, 463, 472, 472, 479, 479, 505, 505, 514, 514, 530, 530, 691, 691, 737, 737]}}, "density_of_states": {"bin_width_cm-1": 40, "percent_of_modes": [0, 2, 8, 8, 8, 10, 8, 9, 7, 6, 6, 6, 9, 4, 0, 0, 0, 4, 3]}, "mean_frequency_cm-1": 326, "mean_frequency_by_element_cm-1": {"Ca": 195, "La": 128, "Fe": 251, "Ti": 315, "O": 396}, "debye_temperature_of_the_mean_frequency_K": 626, "widest_gap_cm-1": 123, "branch_groups": [{"branches": 6, "range_cm-1": [0, 118], "kinetic_energy_percent": {"La": 73}}, {"branches": 50, "range_cm-1": [130, 547], "kinetic_energy_percent": {"O": 63, "Ca": 11, "Fe": 11, "Ti": 11}}, {"branches": 4, "range_cm-1": [670, 747], "kinetic_energy_percent": {"O": 93}}], "zero_point_energy_meV_per_atom": 60.7, "vibrational_free_energy_meV_per_atom": {"50 K": 61, "100 K": 59, "200 K": 50, "298 K": 33, "600 K": -56, "1000 K": -231}, "vibrational_entropy_J_per_K_mol_atoms": {"50 K": 1.1, "100 K": 4.6, "200 K": 13.0, "298 K": 20.2, "600 K": 35.6, "1000 K": 47.8}, "isochoric_heat_capacity_J_per_K_mol_atoms": {"50 K": 2.6, "100 K": 8.2, "200 K": 16.1, "298 K": 19.9, "600 K": 23.4, "1000 K": 24.4}, "isochoric_specific_heat_at_298_K_J_per_g_K": 0.526, "mean_on_site_force_constant_N_per_m": {"Ca": 105, "La": 187, "Fe": 241, "Ti": 328, "O": 171}, "rms_displacement_along_one_axis_at_298_K_Å": {"Ca": 0.085, "La": 0.074, "Fe": 0.062, "Ti": 0.062, "O": 0.081}, "rms_displacement_along_one_axis_at_0_K_Å": {"Ca": 0.05, "La": 0.034, "Fe": 0.038, "Ti": 0.038, "O": 0.057}, "rms_displacement_by_axis_at_298_K_Å": {"Ca": {"a": 0.083, "b": 0.085, "c": 0.087}, "La": {"a": 0.074, "b": 0.076, "c": 0.073}, "Fe": {"a": 0.062, "b": 0.062, "c": 0.063}, "Ti": {"a": 0.061, "b": 0.062, "c": 0.061}, "O": {"a": 0.079, "b": 0.082, "c": 0.081}}}, "ground_state": {"method": "r²SCAN+U", "program": "dft", "energy_above_hull_meV_per_atom": 13, "magnetic_order": "antiferromagnetic"}, "notes_on_the_results": {"notes": ["The optical frequencies at Γ are without the shift of the longitudinal modes, which takes none above the highest.", "The zone's boundary is listed only where a wave doubles the cell. The softest mode there has 59% of its kinetic energy on La and 16% on O, and moves the atoms mostly along b. La moves furthest.", "The forces are those of its calculated antiferromagnetic order at 0 K."]}, "run_times": {"this_property": ["r²SCAN+U single point, 271 runs (spin-polarised): from 27 s (40 atoms, 32 k-points) to 4.0 min (80 atoms, 16 k-points) on 16 vCPUs, summing to 7.1 h.", "PBEsol+U single point, 2 runs (40 atoms, spin-polarised): 22 s (24 k-points) and 65 s (96 k-points) on 16 vCPUs (AMD EPYC).", "PBEsol+U relaxation (40 atoms, 24 k-points, spin-polarised, 6 steps): 34 s on 16 vCPUs (AMD EPYC).", "PBEsol+U single point with band energies, 2 runs (40 atoms, 96 k-points, spin-polarised): 92 s (bands at 28 k-points) and 2.4 min (bands at 73 k-points) on 16 vCPUs (AMD EPYC).", "PBEsol+U DFPT permittivity and Born charges with their ground state (40 atoms, 32 k-points, further k-points of its own for the field's response, spin-polarised): 5.2 min on 16 vCPUs (Intel Xeon).", "phonopy, phonon spectrum and thermal properties from given force constants (20 atoms): 6 s on 4 vCPUs (AMD EPYC).", "phonopy, phonon density of states from given force constants (20 atoms): 3 s on 4 vCPUs (AMD EPYC).", "phonopy, phonon dispersion from given force constants (20 atoms): 2 s on 4 vCPUs (AMD EPYC).", "Together these used 116 vCPU-hours."]}}